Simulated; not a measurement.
{"fragment": "Al(CH2CHCH2)I", "formula": "AlC3H5I", "face": "NiAl(100)", "about": "Part of a network of reactions for the thermal atomic layer deposition of NiAl on itself. The slab was cut from the crystal at rev-vdW-DF2's lattice (a = 2.881 Å), and is 8.6 Å thick, with its lowest 57% of atoms held and Al outermost. In rev-vdW-DF2 its surface energy is 26% above that of the lowest face that was tried, (110), at chemical potentials midway between those of the film's equilibria with its two neighbouring solids. In rev-vdW-DF2's tests of this slab with Cl, CO and an adatom, a finer k-mesh than the energies' moved an energy of adsorption by up to 0.02 eV (1.4%), a wider cell (where the site was the same) by 0.007 eV (0.4%), and more held layers by 0.03 eV (1.9%), where the percentages are of those energies' mean size.", "method": "Plane-wave PAW DFT. rev-vdW-DF2 made the structures and vibrations, from starts that learned potentials proposed, and r²SCAN+rVV10, optB88-vdW and RPBE are single points on those structures. optB88-vdW is close kin to rev-vdW-DF2, so their agreement shows little, and RPBE has no dispersion, so it binds large fragments too weakly. A star marks what is adsorbed. Each fragment is alone in its cell on a clean face, where a film that grows is crowded and rough. Energies are electronic, with no zero-point energy unless they say so. The slab is Al48Ni36, with its lowest 48 atoms held, in a cell of 1.00 nm² by 25 Å, with a dipole correction. Its k-mesh is 2×2 shifted for structures and 3×3 shifted for energies, which are extrapolated from a Gaussian smearing of 0.2 eV. Each energy had a search for lower electronic states. rev-vdW-DF2's also tested for a magnet, and the other methods have spin only where it found one. Free molecules and solids were relaxed in rev-vdW-DF2 too, in cells and meshes of their own, and each method has one cutoff for them and the slab. Atoms count as bonded within 1.22 times the sum of their covalent radii plus 0.1 Å, and hollows of different stacking aren't told apart. Wavenumbers are with the slab held still, so by the reduced mass the stretch of a bond to one of its atoms is too low, by up to about half where that atom is much the lighter.", "search": "The learned potential PET-MAD relaxed 112 starts, which were made by docking it at random sites. It then tried 96 changes to the lowest. Another learned potential relaxed 144 more starts. DFT relaxed 5 of the proposed structures.", "known_errors": ["Against 9 binding energies of H, O and small molecules on Ru, Rh and Ir, derived from measurements, the mean absolute error was 0.33 eV (29% of the mean size) in rev-vdW-DF2, 0.49 (43%) in r²SCAN+rVV10, 0.33 (29%) in optB88-vdW and 0.29 (25%) in RPBE. In rev-vdW-DF2, all of them were too strong. RPBE's error is mostly that of NH₃ and two alkanes, which it binds too weakly or not at all. In rev-vdW-DF2, 7 differences between them of over 0.2 eV (0.61 on average) were 25% off, and 100% had the right sign. So rev-vdW-DF2 missed our pass mark (0.2 eV and 25%, with differences under 50% off and 85% right in sign). Trends between faces are barely tested. No measured case had a halogen, a precursor or a large ligand, or was on Mo or a compound.", "In all 26 whole reactions that were checked against tabulated enthalpies (of metal halides, carbonyls and RuO₄), all four methods put the way from the gaseous precursor to the film too far uphill, by a mean 1.6 to 1.9 eV a molecule (47% to 57% of the mean size). Their spread doesn't show this error, and how it's shared among the steps is unknown.", "A random 75 early fragments were searched again, about three times as hard and from another seed. In rev-vdW-DF2 that found a state over 0.1 eV lower (3% of a mean formation energy) in 6 of them, by at most 0.8 eV. The larger ones among them had had about 50 to 65 starts on PET-MAD, where later ones have 112."], "first_starts_that_became_something_else_on_PET-MAD": {"Al(CH2CHCH2)* + I*": 23, "AlI* + CH2CHCH2*": 2}, "formation_energy_eV": {"reaction": "Al(solid) + 3 CH4(g) + HI(g) → Al(CH2CHCH2)I* + 4 H2(g)", "rev-vdW-DF2": -0.25, "r²SCAN+rVV10": 0.06, "optB88-vdW": -0.51, "RPBE": 1.19, "range": "1.70 eV, 338% of their mean size (0.57 eV without RPBE)", "signs": "differ"}, "in_rev-vdW-DF2": {"bonded": "Al to 2 Al; C to 1 Al (×2); I to 1 Al", "bonds_to_the_slab_Å": {"Al1–Al(s)": [2.55, 2.58], "C2–Al(s)": [2.04], "C7–Al(s)": [2.03], "I10–Al(s)": [2.78]}, "own_bonds_Å": {"Al1–C5": 2.02, "C2–C5": 1.54, "C5–C7": 1.54, "Al1–I10": 2.92}, "bader_charge_e": "not given, as its basins were doubtful", "work_function_eV": {"clean": 4.22, "with_it": 4.3}, "largest_move_of_a_slab_atom_Å": 0.24, "poses_and_their_eV_above_it_on_the_structures_mesh": [["Al to 2 Al; C to 1 Al (×2); I to 1 Al", 0.0], ["Al to 4 Al; C to 1 Al (×3)", 0.1], ["Al to 2 Al; C to 1 Al (×2); I to 1 Al", 0.11], ["Al to 4 Al; C to 1 Al (×2); I to 1 Al", 0.12]], "structure_Å": "Al1 0.00 0.00 2.03; C2 1.41 -2.44 2.25; H3 0.53 -2.94 2.70; H4 2.30 -3.04 2.54; C5 1.58 -1.01 2.79; H6 1.59 -1.00 3.90; C7 2.86 -0.36 2.23; H8 3.02 0.65 2.64; H9 3.74 -0.97 2.53; I10 -1.61 2.32 2.77; Al(s) 0.59 1.32 -0.10; Al(s) -1.14 -1.06 0.02; Al(s) 1.32 -2.67 0.23; Al(s) 2.94 -0.27 0.20; Al(s) -1.80 2.89 0.05"}, "run_times": ["a search for a fragment's poses with the learned potential PET-MAD (94 atoms): 654 s on 16 vCPUs (AMD EPYC).", "relaxations with a learned potential, and not DFT (94 atoms): 18 s on one shared H100.", "rev-vdW-DF2 relaxation of a slab, 6 runs (84 to 94 atoms): 53 to 144 s each on 16 vCPUs (AMD EPYC, Intel Xeon).", "rev-vdW-DF2 single point on a slab, with a search for lower electronic states, 3 runs (84 to 94 atoms): 25 to 516 s each on 16 vCPUs (AMD EPYC, Intel Xeon).", "r²SCAN+rVV10 single point on a slab, with a search for lower electronic states, 2 runs (84 to 94 atoms): 116 to 214 s each on 16 vCPUs (AMD EPYC, Intel Xeon).", "optB88-vdW single point on a slab, with a search for lower electronic states, 2 runs (84 to 94 atoms): 37 to 58 s each on 16 vCPUs (AMD EPYC).", "RPBE single point on a slab, with a search for lower electronic states, 2 runs (84 to 94 atoms): 58 to 113 s each on 16 vCPUs (Intel Xeon).", "rev-vdW-DF2 force constants of an adsorbate by finite differences in the DFT code, 2 runs (94 atoms): 673 to 913 s each on 16 vCPUs (Intel Xeon)."]}